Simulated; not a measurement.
{"formula": "Ba2ZrS4", "space_group": "P2_1/m", "property": "orbital make-up of the electronic states", "method": {"name": "r²SCAN+rVV10, with Löwdin's projections of the states", "program": "our DFT code", "known_error": "In our tests on 61 crystals, our DFT code and VASP agreed within 0.05 eV on a centre and 1 point on a share nine times in ten, but another choice of orbitals often changes a share by 10 to 60% of itself, and typically moves a centre by 0.1 eV, or by 0.3 for an early metal's d and 0.7 for a metal's p."}, "notes": ["Our DFT code projects the states on free atoms' orbitals, made orthogonal by Löwdin's method, and our own script averages over energy, so counts and shares are approximate.", "A shell's centre is the mean energy of the middle 80% of its filled states, over all its element's atoms, and its marks are the means around their 10% and 90% points. Its count includes its share of the bonds, so a formally empty shell has one too.", "Energies are from the valence-band top, and states are counted down to −17 eV. A shell may have gaps between its marks, so its centre is a mean and needn't be a level. Weight in a distant band can pull a mark far out, and the centre too.", "The shares of the highest filled and the lowest empty state are means over any states that are degenerate with them. Those within 0.3 eV can differ, since a flatter band nearby can outweigh that state.", "The rest of the states lies in shells that aren't named, such as most elements' outer s, or in no orbital, as between the atoms. Most metals' empty p shells aren't projected on, so their neighbours' counts and shares take in part of that weight.", "The empty d shell of Ba is projected on for the shares, and not for the counts.", "The d shell of Ba is wide enough to take in part of the neighbours' states, so its weight in the filled states can be too high.", "These states are calculated without spin–orbit coupling, which would split Ba 5p.", "The remaining notes are on the crystal's structure and ground state.", "The gap in r²SCAN+rVV10 is typically 20 to 30% too narrow, by our tests."], "caution": "The crystal's structure or ground state is in some doubt; see the notes after the results.", "values": {"filled_shells": {"Ba 5p": {"electrons_per_atom": 6.0, "centre_eV": -11.92, "lower_mark_eV": -12.5, "upper_mark_eV": -10.7}, "Zr 4d": {"electrons_per_atom": 2.8, "centre_eV": null, "lower_mark_eV": null, "upper_mark_eV": -1.0}, "S 3p": {"electrons_per_atom": 5.0, "centre_eV": -1.37, "lower_mark_eV": -2.3, "upper_mark_eV": -0.5}}, "shares_within_0.3_eV_of_the_valence_band_top_percent": {"S 3p": 90, "Ba 5d": 4, "Zr 4d": 3, "the rest": 3}, "shares_within_0.3_eV_of_the_conduction_band_bottom_percent": {"Ba 5d": 50, "Zr 4d": 32, "S 3p": 9, "the rest": 9}, "shares_of_the_highest_filled_state_percent": {"S 3p": 95, "Zr 4d": 2, "Ba 5d": 1, "the rest": 2}, "shares_of_the_lowest_empty_state_percent": {"Ba 5d": 59, "Zr 4d": 25, "S 3p": 7, "the rest": 10}}, "structure": {"cell": {"a": 7.215, "b": 6.944, "c": 8.867, "beta": 109.06}, "sites": [["Ba", "2e", 0.2089, 0.25, 0.0497], ["Ba", "2e", 0.2771, 0.25, 0.5673], ["Zr", "2e", 0.768, 0.25, 0.2009], ["S", "2e", 0.5689, 0.25, 0.3711], ["S", "2e", 0.5895, 0.25, 0.9209], ["S", "4f", 0.0025, 0.0086, 0.7361]], "relaxed_in": "r²SCAN+rVV10", "starting_structure": "a calculated one from the Alexandria database"}, "ground_state": {"method": "r²SCAN+rVV10", "program": "our DFT code", "energy_above_hull_meV_per_atom": 100, "magnetic_order": "none"}, "notes_on_the_results": {"notes": ["Part of Zr 4d lies far down, among the s bands, which pull its lower mark down to −8.5 eV, and can pull its centre too, which comes out at −2.20 eV, so neither is given as a value.", "The highest energy at which Ba 5p holds most of the states is −11.71 eV, and the next band begins 0.15 eV above that.", "The remaining notes are on the crystal's structure and ground state.", "The crystal lies 100 meV per atom above another structure of this formula, one from the Materials Project in space group I4/mmm."]}, "run_times": {"this_property": ["Our DFT code, r²SCAN+rVV10 single point with density of states, 2 runs (14 atoms, 48 k-points, 448-point k-mesh for the density of states): 36 to 38 s each on 16 vCPUs (AMD EPYC).", "Of these, the runs added for the analysis of the shells (methods run: r²SCAN+rVV10) used 9.6 vCPU-minutes.", "Of these, the runs added for the analysis of the band edges (methods run: r²SCAN+rVV10) used 10 vCPU-minutes.", "A calculation may also rest on runs that weren't added for it."]}}